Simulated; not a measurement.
{"formula": "MgTa5C6", "space_group": "C2/m", "property": "optical response and colour of a metal", "method": {"name": "r²SCAN", "program": "dft", "known_error": "In our tests on 21 metals, its reflectance near 633 nm missed the measured one by 4 percentage points in the median, but by 19 to 28 in copper, TiN and AuAl₂, and in an earlier test by 38 in VN."}, "notes": ["The spectrum is that of independent particles, without local fields or spin–orbit coupling. The free electrons' damping isn't calculated, but taken as 0.1 eV. The transitions between bands are smeared by 0.1 eV, and their lifetimes, which would smooth peaks and dips, are left out.", "A reflectance is a flat surface's at normal incidence, and the colour is that of its mirror reflection in daylight. They and ε are means over polarisations. The film is free-standing and has that mean ε, and the sunlight is AM1.5G. The sphere is far smaller than the wavelength, and a value for a range is a mean over photon energy. The dip is the lowest clear local minimum from 390 to 750 nm, and its place is only rough.", "The lowest plasmon is taken as the first energy at which ε₁ rises through zero with an ε₂ under 2, or under 5 if that zero is sharp. The strongest peak of energy loss can lie far higher. Over 8 eV ε₁ often grazes zero, so the plasmon can be many eV wide, and another zero could have counted. Its energy hasn't been tested against measurement."], "structure": {"cell": {"a": 5.462, "b": 9.455, "c": 5.463, "beta": 109.48}, "sites": [["Mg", "2a", 0, 0, 0], ["Ta", "2d", 0, 0.5, 0.5], ["Ta", "4g", 0, 0.3336, 0], ["Ta", "4h", 0, 0.1622, 0.5], ["C", "4i", 0.2526, 0, 0.7498], ["C", "8j", 0.2466, 0.3317, 0.7457]], "relaxed_in": "r²SCAN", "starting_structure": "a calculated one from the Alexandria database"}, "values": {"unscreened_plasma_energy_of_free_electrons_eV": 5.25, "least_unscreened_plasma_energy_over_polarisations_eV": 4.81, "polarisation_of_plasmon_and_onset": "in the direction in which the crystal conducts best", "lowest_plasmon_eV": 22.91, "interband_onset_eV": null, "reflectance_percent": {"450 nm": 35, "550 nm": 38, "633 nm": 41, "650 nm": 42}, "permittivity_at_633_nm": {"ε1": 0.88, "ε2": 10}, "dip_in_reflectance": {"wavelength_nm": 400, "reflectance_percent": 32}, "interband_ε2": {"0.5 eV": 54, "0.75 eV": 30, "1 eV": 23, "1.25 eV": 16, "1.5 eV": 12, "2 eV": 10, "3 eV": 8.1, "5 eV": 12}, "colour_CIELAB": {"L*": 68, "a*": 2, "b*": 5, "C*": 5}, "sunlight_absorbed_by_an_opaque_piece_percent": 45, "daylight_through_a_10_nm_film_percent": 41, "width_of_hyperbolic_range_eV": 0.0, "absorption_of_a_small_sphere_in_water_um2_per_um3": {"400 to 700 nm": 18, "700 to 1350 nm": 8.6}, "mean_interband_ε2_from_800_to_2500_nm": 24}, "ground_state": {"method": "r²SCAN", "program": "dft", "energy_above_hull_meV_per_atom": 0, "magnetic_order": "none"}, "notes_on_the_results": {"notes": ["The free electrons' plasma energy is 5.25 eV (6.0 at 44° from c, 4.9 at 25° from a and 4.8 along b). The plasmon is given for light polarised in the direction in which the crystal conducts best. That polarisation's ε₁ first rises through zero at 1.97 eV, but with an ε₂ of 7.7 that is too damped to count as a plasmon. The lowest zero that is sharp, or has little loss, is the plasmon at 22.91 eV.", "Up to 8 eV, the mean ε₂ of the transitions between bands has a local peak of 13 at 4.5 eV. For light polarised in the direction in which the crystal conducts best, the ε₂ of the transitions between bands is already over 1 at 0.3 eV, the lowest energy that is looked at, so no onset is given. A clear window, in which it stays under 1 just above the plasmon, is looked for only where the plasmon lies under 5 eV.", "At 633 nm, by axis, ε is −0.12 + 7.7i at 37° from c, 0.71 + 12i along b and 2.1 + 11i at 18° from a. Depending on the polarisation, the reflectance runs from 38 to 44%, a contrast of 6 points.", "The absorption of a small sphere of it in water has no strong, clear peak between 0.5 and 5 eV. The sphere's plasmon needs ε₁ near −3.5 and a small ε₂.", "From 5.95 eV to 6.26 eV, ε₁ is negative for one polarisation and positive for another, and that is the widest of several such stretches. But to count as hyperbolic it has to be larger in size than ε₂ in both, and no such range is 0.05 eV wide. Within that stretch it comes nearest at 6.06 eV, where ε is −0.31 + 11i at 41° from a and 0.30 + 11i at 21° from c."]}, "run_times": {"this_property": ["r²SCAN single point with independent-particle optics (12 atoms, 8×8×8 k-mesh, 121 bands, k·p interpolation between the k-points): 41 s on 16 vCPUs (AMD EPYC)."]}}